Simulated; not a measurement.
{"formula": "Mg2NbN3", "space_group": "C2/c", "property": "point defect", "of": {"defect": "interstitial Nb"}, "method": {"name": "HSE06 supercell at one k-point, with the atoms held where r²SCAN left them after a search in PBEsol, and corrected for its size", "program": "VASP 6.6.1, with our DFT code for the band gap and the permittivities, and pydefect 0.10.1 for the correction"}, "notes": ["Charges from +5 to −1 were calculated, in a supercell of 72 atoms whose images lie 9.5 Å apart. There, at one mean-value k-point, away from Γ, VASP relaxed 20 defect structures with PBEsol, and then, with r²SCAN, the best at each charge that the defect held. A relaxation stops, often at its first step in the second functional, once it is predicted to gain under 4 meV more in the first or 8 meV in the second, and that gain is counted. One that runs out of steps may have up to 50 meV left. The size correction (after Kumagai and Oba) uses a static permittivity of 11 to 76 by axis.", "Each charge's spin was chosen at a k-point that splits degenerate levels, and in PBEsol unless another came close there, so a higher one may be the true one. Only its likeliest places were calculated, so a lower one may have been missed. Only the nearest neighbours are listed, so longer bonds may be left out.", "The remaining notes are on the crystal's structure and ground state.", "The gap in r²SCAN is typically 20 to 30% too narrow, by our tests."], "caution": "Some of these results are doubtful; see the notes after them.", "structure": {"cell": {"a": 9.485, "b": 6.153, "c": 5.7, "beta": 117.83}, "sites": [["Mg", "8f", 0.1649, 0.0806, 0.0772], ["Nb", "4e", 0, 0.4106, 0.25], ["N", "4e", 0, 0.0995, 0.25], ["N", "8f", 0.1563, 0.4303, 0.0736]], "relaxed_in": "r²SCAN", "starting_structure": "a calculated one from the Materials Project"}, "values": {"host_band_gap_eV": 2.31, "stable_charges": [5, 3, 2, 1, 0], "transition_levels": [{"charges": "+5/+3", "above_valence_band_eV": 0.42, "below_conduction_band_eV": 1.88}, {"charges": "+3/+2", "above_valence_band_eV": 1.1, "below_conduction_band_eV": 1.2}, {"charges": "+2/+1", "above_valence_band_eV": null, "below_conduction_band_eV": null}, {"charges": "+1/0", "above_valence_band_eV": null, "below_conduction_band_eV": null}]}, "ground_state": {"method": "r²SCAN", "program": "our DFT code", "energy_above_hull_meV_per_atom": 0, "magnetic_order": "none"}, "notes_on_the_results": {"notes": ["VASP then ran HSE06 on seven of the defect's structures and on the perfect cell, with the atoms held. Those are the states that were stable in r²SCAN or might become so, with any other spin that lay lowest in PBEsol but that neither of the two could hold, and the hybrid hasn't tested any other charge. The valence-band top is the perfect cell's highest level, moved by r²SCAN's step from its k-point to the true top, and the gap of 2.3 eV is HSE06's by our DFT code.", "A carrier is widely spread in the hybrid. In so small a cell its exchange with itself and the size correction then make its level too deep, so that isn't settled.", "As the Fermi level rises through the gap, the defect's charge goes from +5 to +3, then +2, then +1, then 0. (+5/+3) lies 0.42 eV above the valence-band top and 1.88 eV below the conduction-band bottom. It takes more than one electron at once (negative U), and there the charge +4 lies 0.34 eV higher. (+3/+2) lies 1.10 eV above the valence-band top and 1.20 eV below the conduction-band bottom. (+2/+1) isn't settled, and came out 1.99 eV above the valence-band top and 0.31 eV below the conduction-band bottom. (+1/0) isn't settled, and came out 2.03 eV above the valence-band top and 0.27 eV below the conduction-band bottom. No negative state was found to be stable in the gap (though the crossing (0/−1) lies only 0.11 eV inside the conduction band).", "Counting from the valence-band top, the study from r²SCAN's energies, in the same gap, has (+5/+3) at 0.48 eV; (+3/+2) at 1.14 eV; (+2/0) at 2.05 eV.", "At a charge of +3, it has 6 N at 2.19 to 2.26 Å, 2 Nb at 2.58 Å and 4 Mg at 2.60 to 2.66 Å. At a charge of +2, with one unpaired electron and 85% of the atoms' spin on one Nb, it has 6 N at 2.23 to 2.32 Å, 4 Mg at 2.56 to 2.62 Å and 2 Nb at 2.59 Å. At a charge of +1, with two unpaired electrons and 51% of the atoms' spin on one Nb, it has 6 N at 2.23 to 2.31 Å, 4 Mg at 2.55 to 2.61 Å and 2 Nb at 2.59 Å. At a charge of +5, it has 4 N at 1.92 to 2.20 Å. At a charge of 0, with three unpaired electrons and 53% of the atoms' spin on one Nb, it has 6 N at 2.27 to 2.32 Å, 4 Mg at 2.54 to 2.61 Å and 2 Nb at 2.58 Å.", "At a charge of +5, HSE06 leaves a force of 0.8 eV/Å, net of any in the perfect cell, on an atom, so that state might gain up to some tenths of an eV by relaxing. At a charge of +1 and 0 a carrier has a wide orbital, which in so small a cell gains up to 0.15 eV too much by exchange with itself, so it may be bound that much less.", "Where Nb has a partly filled d or f shell, its levels are less sure, since its structures and spins come from semilocal functionals, and a hybrid too can misplace such a shell. At a charge of +5 the correction for the cell's size is 3.1 eV. It takes the charge as a point, and hasn't been tested here at so high a charge, so what rests on that state is less sure than usual."], "on_the_method": {"known_error": "This sort of defect wasn't checked systematically, but donors' levels deeper than 0.1 eV were 0.3 eV from measured ones on average, and anion vacancies' 0.5 eV."}}, "run_times": {"this_property": ["Our DFT code, r²SCAN single point (12 atoms, 60 k-points): 6 s on 4 vCPUs (Intel Xeon 6975P-C).", "Our DFT code, HSE06 single point with band energies (12 atoms, 60 k-points, bands at 5 k-points): 46 s on 16 vCPUs (AMD EPYC).", "Our DFT code, r²SCAN single point with band energies (12 atoms, 5×5×5 k-mesh, bands at 4 k-points): 9 s on 4 vCPUs (AMD EPYC).", "Our DFT code, r²SCAN DFPT Γ-point phonons, permittivity and Born charges with their ground state (12 atoms, 105 k-points, further k-points of its own for the field's response): 44 s on 16 vCPUs (Intel Xeon).", "pydefect, finite-size charge corrections, 30 runs: 2 to 4 s each on 4 vCPUs (AMD EPYC), summing to 92 s.", "Its runs, timed or not, include those on the perfect crystal, and the semilocal search for the defect's structures."]}}